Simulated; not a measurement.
{"material": "amorphous Hf₅₇Y₃₀Al₁₃ oxide", "family": "amorphous high-κ oxides", "design": {"base": "Hf", "second": "Y", "second_percent": 30, "third": "Al", "third_percent": 13, "fourth": null, "fourth_percent": 0, "nitrogen": 0}, "nominal_atomic_percent": {"Al": 4.67, "Hf": 20.47, "O": 64.09, "Y": 10.77}, "method": "One cell of this glass, which learned potentials quenched from the melt and DFT then relaxed. One cell's values scatter about the glass's. Springs kept the hot anions from pairing. So fast a quench leaves more disorder than a real glass has, and the composition may really crystallise or unmix. VASP then calculated the cells in r²SCAN+rVV10 at one k-point, without spin. A cell counts as relaxed if no force is over 0.15 eV/Å. A learned potential proposes how the ions follow a strain or a field, and directions in which it slides are pinned. That can leave one cell's modulus a fifth too high. The moduli are Voigt's averages, an upper bound. Neighbours are counted within 1.32 times the cation's usual distance to its three nearest anions, and their means are over the cations. The mean bond length averages each kind of bond's median. The formation energy is from the elements' crystals and molecules, whose runs had their own cutoff and k-meshes, with no correction. The electrons' responses are plain r²SCAN's. The spectrum is of independent electrons on a finer mesh, with the empty bands raised by HSE06's shift. Tauc's line is fitted where α is 30,000 to 200,000 per cm, and no gap is given where it ends well below the cells' lowest transitions. The index is at 633 nm, from ε∞ in a finite field, with that spectrum's dispersion.", "check_against_measurements": {"summary": "Against measurements on dense films and bulk glasses of oxides and oxynitrides, this method's mean error, and its root-mean-square error in a change, were: density 1% low and 5% (45 cases); Young's modulus 18% low and 21% (29 cases); index 1% high and 3% (34 cases); dielectric constant κ 3% low and 37% (76 cases); Tauc gap 13% low and 23% (31 cases, and 1 with no value). Over amorphous materials of all sorts, they were 1% high and 2% for 50 bond lengths, and 1% high and 13% for 53 coordination numbers. No formation energy or thermal conductivity was compared.", "properties": {"density": {"bar": "met", "least_change_taken_as_resolved": "12%"}, "Young's modulus": {"bar": "missed, with an error in a change of 21% (23% among films), against a bar of 11% and 64% for predicting no change", "least_change_taken_as_resolved": "26%"}, "refractive index": {"bar": "missed, with an error in a change of 4.1% among films, against a bar of 3.5% and 19% for predicting no change", "least_change_taken_as_resolved": "7%"}, "dielectric constant κ": {"bar": "missed, with an error in a change of 37% (45% among films), against a bar of 15% and 90% for predicting no change", "least_change_taken_as_resolved": "57%"}, "Tauc gap": {"bar": "missed, with an error in a change of 23%, against a bar of 9% and 39% for predicting no change", "least_change_taken_as_resolved": "26%"}, "mean bond length": {"bar": "missed, with an error in a change of 2.7% among films, against a bar of 2% and 22% for predicting no change", "least_change_taken_as_resolved": "4%"}, "mean coordination number": {"bar": "missed, with an error in a change of 13% (15% among films), against a bar of 10% and 69% for predicting no change", "least_change_taken_as_resolved": "17%"}}}, "atoms_in_the_cell": {"Al": 4, "Hf": 21, "O": 66, "Y": 12}, "density_g_per_cm3": 7.668, "youngs_modulus_gpa": 128.489, "mean_coordination": 6.324, "mean_bond_length_angstrom": 2.159, "formation_energy_ev_per_atom": -3.748, "bulk_modulus_gpa": 115.443, "shear_modulus_gpa": 48.874, "failures": [], "structure_from_the_learned_potential": {"cubic_cell_side_angstrom": 10.914, "positions_angstrom": {"Al": [[8.868, 0.026, 6.675], [6.945, 0.084, 9.169], [4.325, 3.376, 9.533], [0.316, 5.49, 6.167]], "Hf": [[2.937, 7.58, 6.516], [0.113, 8.465, 5.08], [9.365, 2.212, 8.947], [1.75, 5.733, 1.712], [5.3, 4.611, 5.312], [10.408, 0.672, 3.959], [1.483, 3.374, 3.899], [0.572, 9.353, 9.503], [8.767, 8.207, 8.257], [3.732, 7.295, 9.687], [1.44, 5.03, 9.244], [2.59, 2.831, 7.254], [9.815, 6.645, 0.305], [0.857, 0.169, 6.937], [6.724, 7.953, 0.042], [8.253, 6.84, 5.452], [4.808, 10.524, 1.138], [7.859, 8.769, 2.859], [6.472, 2.295, 0.391], [3.976, 3.223, 2.098], [6.97, 5.243, 8.71]], "O": [[1.374, 4.01, 5.85], [10.304, 1.68, 7.221], [5.655, 10.807, 7.937], [6.115, 3.415, 9.519], [5.603, 0.601, 10.357], [8.808, 5.203, 1.346], [1.627, 3.318, 1.593], [2.963, 0.037, 0.414], [2.329, 8.699, 10.15], [7.886, 9.465, 6.796], [7.962, 2.374, 1.817], [2.394, 6.694, 8.252], [9.569, 5.28, 5.489], [0.911, 9.74, 3.665], [2.793, 5.84, 10.773], [4.207, 8.496, 7.918], [8.797, 10.525, 2.994], [1.471, 0.209, 8.922], [5.472, 0.476, 5.192], [3.091, 4.732, 3.112], [3.873, 9.79, 2.743], [10.393, 7.679, 9.47], [4.858, 8.832, 10.726], [4.21, 6.351, 5.409], [0.456, 4.958, 3.08], [8.624, 8.14, 1.086], [5.362, 1.434, 1.943], [1.453, 9.129, 6.7], [5.909, 4.647, 7.209], [2.828, 0.697, 6.809], [4.043, 1.968, 8.498], [9.997, 10.107, 8.216], [9.346, 7.844, 4.0], [7.984, 1.216, 10.225], [3.655, 2.782, 0.099], [10.269, 10.281, 5.675], [9.848, 7.663, 6.59], [3.82, 8.959, 5.245], [10.265, 2.163, 10.722], [1.27, 2.99, 8.939], [6.693, 8.369, 4.474], [3.325, 4.362, 8.473], [10.313, 2.782, 3.969], [0.442, 7.348, 1.382], [6.29, 7.162, 1.963], [7.438, 6.851, 7.332], [5.625, 6.453, 9.829], [8.624, 1.078, 5.132], [3.014, 2.009, 3.39], [0.123, 5.31, 7.863], [0.252, 5.078, 0.038], [1.156, 1.231, 5.082], [7.526, 9.352, 9.585], [1.275, 6.818, 5.444], [6.971, 3.04, 5.503], [7.878, 1.088, 7.818], [4.073, 3.097, 5.938], [8.116, 6.716, 9.837], [8.567, 3.886, 8.36], [5.671, 4.035, 1.032], [0.078, 10.042, 0.303], [6.914, 5.673, 4.499], [5.535, 3.587, 3.513], [6.7, 9.785, 1.487], [10.897, 1.129, 2.07], [2.853, 7.33, 2.291]], "Y": [[3.722, 10.635, 9.006], [3.24, 0.184, 4.578], [5.765, 9.37, 6.322], [1.574, 1.738, 0.017], [6.797, 1.617, 3.806], [4.555, 7.696, 3.527], [1.776, 9.164, 1.67], [9.089, 3.176, 5.881], [10.174, 3.486, 1.701], [9.251, 0.267, 0.92], [5.766, 1.925, 7.011], [6.937, 5.072, 2.372]]}}, "structure_relaxed_by_dft": {"cubic_cell_side_angstrom": 10.899, "positions_angstrom": {"Al": [[8.86, 0.021, 6.667], [6.945, 0.094, 9.162], [4.306, 3.377, 9.51], [0.288, 5.497, 6.163]], "Hf": [[2.927, 7.56, 6.512], [0.113, 8.449, 5.064], [9.372, 2.21, 8.933], [1.754, 5.732, 1.71], [5.285, 4.599, 5.298], [10.396, 0.661, 3.946], [1.482, 3.366, 3.9], [0.583, 9.333, 9.49], [8.764, 8.191, 8.246], [3.729, 7.284, 9.679], [1.421, 5.019, 9.236], [2.565, 2.817, 7.233], [9.81, 6.646, 0.303], [0.86, 0.155, 6.927], [6.728, 7.95, 0.029], [8.221, 6.858, 5.439], [4.82, 10.504, 1.14], [7.85, 8.752, 2.844], [6.453, 2.3, 0.388], [3.953, 3.211, 2.087], [6.953, 5.24, 8.695]], "O": [[1.332, 4.006, 5.853], [10.293, 1.661, 7.207], [5.656, 10.792, 7.932], [6.096, 3.426, 9.512], [5.598, 0.602, 10.336], [8.794, 5.213, 1.335], [1.646, 3.32, 1.596], [2.969, 0.029, 0.426], [2.327, 8.679, 10.158], [7.879, 9.443, 6.779], [7.939, 2.416, 1.822], [2.378, 6.684, 8.253], [9.534, 5.281, 5.475], [0.933, 9.745, 3.673], [2.791, 5.816, 10.76], [4.199, 8.473, 7.916], [8.782, 10.524, 2.991], [1.474, 0.206, 8.918], [5.463, 0.477, 5.187], [3.09, 4.731, 3.124], [3.899, 9.765, 2.746], [10.389, 7.662, 9.454], [4.86, 8.832, 10.703], [4.199, 6.34, 5.412], [0.448, 4.946, 3.069], [8.638, 8.154, 1.069], [5.357, 1.436, 1.937], [1.448, 9.106, 6.686], [5.881, 4.644, 7.2], [2.83, 0.682, 6.811], [4.036, 1.972, 8.475], [9.988, 10.083, 8.199], [9.337, 7.842, 3.983], [7.975, 1.228, 10.214], [3.658, 2.753, 0.088], [10.253, 10.261, 5.661], [9.835, 7.652, 6.57], [3.807, 8.937, 5.243], [10.242, 2.154, 10.721], [1.234, 2.982, 8.923], [6.695, 8.348, 4.478], [3.295, 4.348, 8.447], [10.299, 2.771, 3.953], [0.45, 7.343, 1.393], [6.324, 7.179, 1.962], [7.422, 6.843, 7.325], [5.622, 6.449, 9.823], [8.617, 1.078, 5.136], [2.998, 1.994, 3.38], [0.098, 5.316, 7.86], [0.249, 5.071, 0.049], [1.155, 1.24, 5.09], [7.533, 9.348, 9.569], [1.269, 6.801, 5.435], [6.962, 3.05, 5.497], [7.88, 1.077, 7.816], [4.045, 3.09, 5.919], [8.113, 6.708, 9.819], [8.543, 3.875, 8.355], [5.643, 4.042, 1.034], [0.085, 10.036, 0.3], [6.885, 5.677, 4.485], [5.516, 3.57, 3.507], [6.729, 9.802, 1.458], [0.0, 1.118, 2.059], [2.876, 7.321, 2.271]], "Y": [[3.728, 10.626, 9.005], [3.225, 0.167, 4.569], [5.747, 9.354, 6.323], [1.558, 1.705, 0.03], [6.791, 1.617, 3.799], [4.559, 7.67, 3.533], [1.794, 9.159, 1.664], [9.093, 3.175, 5.874], [10.156, 3.486, 1.697], [9.233, 0.247, 0.91], [5.755, 1.925, 6.999], [6.936, 5.045, 2.369]]}}, "run_times": ["melt and quench on the learned potential PET-MAD-S 1.6 (with VASP's single points, to correct its pressure), 6 runs (103 atoms): 6,319 to 9,198 s each on 4 vCPUs (AMD EPYC).", "r²SCAN+rVV10 relaxation in VASP, 6 runs (103 atoms): 418 to 2,037 s each on 16 vCPUs (AMD EPYC, Intel Xeon).", "r²SCAN response to a field in VASP, 4 runs (103 atoms): 1,586 to 1,818 s each on 16 vCPUs (AMD EPYC, Intel Xeon).", "r²SCAN+rVV10 force constants in VASP, 4 runs (103 atoms): 620 to 726 s each on 16 vCPUs (AMD EPYC).", "r²SCAN+rVV10 elastic constants in VASP, 6 runs (103 atoms): 1,019 to 1,832 s each on 16 vCPUs (AMD EPYC, Intel Xeon).", "HSE06 levels in VASP, 4 runs (103 atoms): 204 to 404 s each on 16 vCPUs (AMD EPYC, Intel Xeon).", "r²SCAN optical spectrum in VASP, 4 runs (103 atoms): 539 to 993 s each on 16 vCPUs (AMD EPYC)."]}